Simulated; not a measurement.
{"formula": "Mn15O20Br6", "space_group": "Fm-3m", "property": "phonon spectrum", "method": {"name": "harmonic phonons by finite displacements in r²SCAN+U", "program": "The DFT code for the forces and phonopy 4.13 for the interpolation, with our own scripts for the force constants and sums", "known_error": "In our tests of r²SCAN on magnetic insulators, mostly with a U, the highest optical frequency at Γ, without any longitudinal shift, was typically 1% from the measured one and at worst 35% (17 crystals), and the entropy, which lacks the spins' part, up to 22% too low (4)."}, "notes": ["The force constants are from frozen waves at 4 distinct wavevectors, on a superlattice that is at least 18 Å across.", "Its magnetic state has less symmetry than its space group, as has any distortion that comes with it, which can split modes, and where it makes two kinds of one named point, the softer is listed.", "The LO–TO splitting is from Born charges and ε∞ found by perturbation theory with PBEsol+U, on the crystal as relaxed in PBEsol+U, with a U of 3.9 eV on Mn, so the longitudinal modes and the highest frequency are less sure than the rest.", "The optical frequencies at Γ are without the shift of the longitudinal modes.", "The sums over the modes are given whether or not the crystal survives to each temperature, and leave out anharmonicity, thermal expansion and the spins' part.", "An instability between the calculated wavevectors could be missed, as could a weak one to a uniform strain.", "The Debye temperature is that of a Debye spectrum with the same mean frequency, and can lie far from the usual one, which rests on the sound waves.", "The dispersion's lines are in the reciprocal axes of the conventional cell, and run from Γ up to the wave that doubles the primitive cell. A point with * is interpolated, which is least sure for the lowest branches, and can make a real mode imaginary. At ζ = 0 the longitudinal modes have their shift for that direction. The moments make some equivalent directions unlike. Each line is only one of those, and its indices don't say which. Only the lowest and the highest modes are listed, and … stands for the rest.", "The remaining notes are on the crystal's structure and ground state.", "In our tests on oxides of divalent Mn or Ni, the gap in r²SCAN with a U was mostly too narrow, by up to 1.8 eV.", "r²SCAN+U can choose the wrong magnetic order, or give one to a crystal that really has none."], "caution": "The crystal's structure or ground state is in some doubt; see the notes after the results.", "structure": {"cell": {"a": 13.07}, "sites": [["Mn", "4a", 0, 0, 0], ["Mn", "8c", 0.25, 0.25, 0.25], ["Mn", "48h", 0, 0.1756, 0.1756], ["O", "32f", 0.1002, 0.1002, 0.1002], ["O", "48g", 0.1003, 0.25, 0.25], ["Br", "24e", 0.3019, 0, 0]], "relaxed_in": "r²SCAN+U (U = 1.7 eV on Mn)", "starting_structure": "a calculated one from the Materials Project"}, "values": {"has_imaginary_modes": false, "highest_frequency_cm-1": 708, "optical_frequencies_at_gamma_cm-1": [81, 81, 81, 87, 87, 88, 103, 109, 109, 110, 112, 112, 112, 115, 115, 115, 117, 117, 120, 121, 121, 140, 140, 140, 155, 162, 162, 162, 186, 186, 187, 187, 188, 193, 197, 198, 203, 203, 204, 205, 208, 211, 211, 211, 226, 226, 229, 237, 237, 244, 263, 263, 264, 264, 264, 265, 291, 291, 292, 298, 322, 325, 325, 326, 331, 334, 339, 340, 340, 355, 355, 358, 370, 401, 401, 415, 443, 443, 445, 488, 488, 490, 503, 513, 516, 530, 539, 539, 543, 545, 545, 545, 550, 550, 564, 570, 570, 570, 580, 580, 583, 584, 585, 585, 587, 597, 606, 622, 622, 623, 634, 634, 638, 648, 652, 652, 656, 659, 681, 689], "highest_longitudinal_frequency_at_gamma_cm-1": 690, "frequencies_at_zone_boundary_cm-1": {"L": [63, 63, 76, 76, 83, 88, 93, 93, 101, 102, 102, 103, 103, 108, 108, 117, 118, 118, 118, 119, 122, 123, 125, 129, 137, 137, 145, 152, 153, 163, 168, 169, 169, 178, 186, 187, 187, 190, 190, 202, 204, 205, 208, 210, 218, 219, 222, 224, 237, 237, 238, 241, 241, 247, 249, 250, 251, 278, 280, 286, 291, 298, 301, 316, 320, 322, 331, 337, 338, 338, 342, 349, 352, 353, 362, 368, 387, 393, 412, 442, 445, 465, 489, 499, 501, 502, 518, 519, 521, 523, 526, 531, 544, 545, 559, 564, 566, 566, 567, 570, 578, 581, 583, 585, 591, 592, 596, 601, 606, 617, 617, 624, 629, 633, 636, 647, 648, 649, 652, 653, 664, 684, 693], "X": [76, 76, 81, 85, 85, 93, 93, 95, 95, 98, 100, 104, 107, 107, 110, 113, 115, 115, 115, 120, 121, 124, 124, 126, 132, 132, 140, 144, 144, 154, 174, 176, 177, 177, 186, 191, 191, 191, 201, 201, 205, 210, 211, 221, 221, 221, 227, 227, 228, 228, 234, 236, 244, 246, 246, 250, 256, 260, 282, 285, 285, 308, 308, 314, 315, 323, 323, 326, 338, 338, 342, 350, 355, 361, 361, 374, 374, 380, 417, 444, 444, 460, 488, 504, 508, 508, 508, 520, 520, 525, 529, 531, 531, 535, 559, 563, 563, 564, 575, 575, 578, 584, 590, 592, 592, 598, 598, 604, 605, 620, 620, 624, 624, 629, 633, 635, 644, 648, 650, 650, 661, 685, 708]}, "dispersion_cm-1": {"(ζ, 0, 0)": {"ζ = 0": [0, 0, 0, 81, 81, 81, 87, 87, 87, 103, 109, 110, 110, 112, 112, 115, 115, 115, 117, "…", 656, 656, 659, 681, 689], "ζ = 1/2*": [45, 45, 75, 81, 84, 84, 89, 90, 91, 102, 103, 104, 111, 111, 112, "…", 650, 653, 668, 683, 688], "ζ = 1": [76, 76, 81, 85, 85, 93, 93, 95, 95, 98, 99, 104, 108, 108, 110, "…", 650, 652, 678, 684, 684]}, "(ζ, ζ, 0)": {"ζ = 0": [0, 0, 0, 81, 81, 81, 87, 87, 87, 103, 109, 110, 110, 112, 112, 115, 115, 115, 117, "…", 656, 656, 659, 681, 689], "ζ = 1/2*": [59, 63, 81, 83, 84, 89, 91, 92, 94, 101, 102, 102, 104, 107, 110, "…", 653, 655, 664, 685, 692], "ζ = 1": [76, 76, 81, 85, 85, 93, 93, 95, 95, 98, 100, 104, 107, 107, 110, 113, 115, 115, 115, 120, 121, "…", 648, 650, 650, 661, 685, 708]}, "(ζ, ζ, ζ)": {"ζ = 0": [0, 0, 0, 81, 81, 81, 87, 87, 87, 103, 109, 110, 110, 112, 112, 115, 115, 115, 117, 117, "…", 655, 656, 659, 681, 689], "ζ = 1/4*": [38, 38, 69, 82, 82, 82, 87, 90, 90, 103, 104, 105, 107, 110, 110, 115, 115, "…", 654, 655, 660, 683, 691], "ζ = 1/2": [63, 63, 76, 76, 83, 88, 93, 93, 101, 102, 102, 103, 103, 108, 108, "…", 652, 653, 664, 684, 693]}}, "density_of_states": {"bin_width_cm-1": 40, "percent_of_modes": [0, 2, 13, 8, 8, 10, 6, 5, 8, 3, 1, 2, 5, 6, 10, 6, 5, 2]}, "mean_frequency_cm-1": 339, "mean_frequency_by_element_cm-1": {"Mn": 268, "O": 460, "Br": 112}, "debye_temperature_of_the_mean_frequency_K": 651, "widest_gap_cm-1": 25, "branch_groups": [{"branches": 79, "range_cm-1": [0, 417], "kinetic_energy_percent": {"Mn": 49, "O": 28, "Br": 23}}, {"branches": 3, "range_cm-1": [442, 466], "kinetic_energy_percent": {"O": 71, "Mn": 29}}, {"branches": 27, "range_cm-1": [486, 606], "kinetic_energy_percent": {"O": 87, "Mn": 13}}, {"branches": 14, "range_cm-1": [615, 708], "kinetic_energy_percent": {"O": 88, "Mn": 12}}], "zero_point_energy_meV_per_atom": 63.1, "vibrational_free_energy_meV_per_atom": {"50 K": 63, "100 K": 61, "200 K": 51, "298 K": 33, "600 K": -58, "1000 K": -234}, "vibrational_entropy_J_per_K_mol_atoms": {"50 K": 1.4, "100 K": 5.5, "200 K": 13.8, "298 K": 20.9, "600 K": 36.0, "1000 K": 48.2}, "isochoric_heat_capacity_J_per_K_mol_atoms": {"50 K": 3.4, "100 K": 8.7, "200 K": 15.7, "298 K": 19.4, "600 K": 23.3, "1000 K": 24.3}, "isochoric_specific_heat_at_298_K_J_per_g_K": 0.491, "mean_on_site_force_constant_N_per_m": {"Mn": 303, "O": 226, "Br": 66}, "rms_displacement_along_one_axis_at_298_K_Å": {"Mn": 0.07, "O": 0.077, "Br": 0.095}, "rms_displacement_along_one_axis_at_0_K_Å": {"Mn": 0.039, "O": 0.054, "Br": 0.045}}, "ground_state": {"method": "r²SCAN+U", "program": "dft", "energy_above_hull_meV_per_atom": 0, "magnetic_order": "antiferromagnetic"}, "notes_on_the_results": {"notes": ["The zone's boundary is listed only where a wave doubles the cell. The softest mode there has 46% of its kinetic energy on Mn, 38% on Br and 16% on O, and moves the atoms mostly across the wavevector.", "The forces are those of its calculated antiferromagnetic order at 0 K.", "The remaining notes are on the crystal's structure and ground state.", "In its magnetic order, a distortion shifts atoms by up to 0.01 Å, which is averaged out in the structure that is given."]}, "run_times": {"this_property": ["r²SCAN+U single point, 64 runs (82 atoms, 64 k-points, spin-polarised): 1.9 to 10 min each on 16 vCPUs, summing to 5.7 h.", "r²SCAN+U single point, 105 runs (164 atoms, 32 k-points, spin-polarised): 4.7 to 7.5 min each on 32 vCPUs (AMD EPYC), summing to 11 h.", "PBEsol+U single point, 8 runs (82 atoms, spin-polarised): from 19 s (8 k-points) to 72 s (36 k-points) on 16 vCPUs (AMD EPYC), summing to 4.6 min.", "PBEsol+U search for the lowest filling of the orbitals (82 atoms, 4 k-points, spin-polarised, light settings): 71 s on 4 vCPUs (AMD EPYC).", "PBEsol+U relaxation (82 atoms, 36 k-points, spin-polarised, 6 steps): 2.3 min on 16 vCPUs (AMD EPYC).", "PBEsol+U single point with band energies, 2 runs (82 atoms, 36 k-points, spin-polarised): 2.6 min (bands at 20 k-points) and 2.9 min (bands at 30 k-points) on 16 vCPUs (AMD EPYC).", "PBEsol+U DFPT permittivity and Born charges with their ground state (82 atoms, 36 k-points, further k-points of its own for the field's response, spin-polarised): 15 min on 16 vCPUs (AMD EPYC).", "A run, 3 runs: 3 to 13 s each on 4 vCPUs (AMD EPYC), summing to 22 s.", "Together these used 439 vCPU-hours."]}}